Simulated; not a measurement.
{"formula": "Ag2CrO4", "space_group": "Pnma", "property": "relaxed structure and formation energy", "method": {"name": "r²SCAN", "program": "dft", "known_error": "On oxides and halides in our tests, it missed measured formation enthalpies by 0.07 eV per atom and volumes by 1% on average. Its competing phases and elements may have used any of our builds. Put on one zero, their energies agreed within 0.13 meV per atom in nine of ten, but about one magnetic run in fifty ended in another state."}, "notes": ["The hull is built from a list of measured and predicted phases of these elements, in the same method. Most of those were relaxed by a learned potential and then loosely by DFT, which in a few left the potential's cell as it was.", "In our tests the cohesive energies of 22 transition metals missed by 0.4 eV per atom on average, and a compound carries its elements' errors in proportion.", "A label such as Ag1 counts that element's sites, in the structure's order.", "The formation energy is relative to fcc Ag, antiferromagnetic bcc Cr and O₂ molecules.", "The gap in r²SCAN is typically 20 to 30% too narrow, by our tests."], "values": {"formation_energy_eV_per_atom": -1.17, "energy_above_hull_meV_per_atom": 0, "cohesive_energy_eV_per_atom": 4.11, "band_gap_eV": 1.49, "gap_is_direct": false, "least_direct_gap_eV": 1.58, "density_g_per_cm3": 5.74, "volume_Å3_per_atom": 13.7, "magnetic_order": "none", "dimensions_of_bonding": 3, "is_polar": false, "nearest_neighbours_Å": {"Cr–O": 1.65, "Ag–O": 2.27}, "neighbours": {"Ag1": "6 O (2 at 2.29, 2 at 2.36 and 2 at 2.62 Å) [AgO₆ octahedron, uneven bonds]", "Ag2": "6 O (4 at 2.27 to 2.47 and 2 at 2.98 Å) [2 more O at 3.14 to 3.21 Å]", "Cr": "4 O (3 at 1.65 and 1 at 1.68 Å) [CrO₄ tetrahedron]", "O1": "1 Cr at 1.68 Å and 3 Ag (2 at 2.36 and 1 at 2.38 Å)", "O2": "1 Cr at 1.65 Å and 3 Ag (1 at 2.47 and 2 at 2.62 Å)", "O3": "1 Cr at 1.65 Å and 3 Ag (1 at 2.27, 1 at 2.29 and 1 at 2.98 Å)"}, "shortest_distances_of_other_pairs_Å": {"Ag–Cr": 3.19, "Ag–Ag": 3.47}, "lowest_mixture_of_other_formulas": [{"formula": "Ag2Cr2O7", "space_group": "P-1", "share_of_atoms": 0.786, "formation_energy_eV_per_atom": -1.38, "structure_is_from": "the Materials Project"}, {"formula": "Ag2O", "space_group": "Pn-3m", "share_of_atoms": 0.214, "formation_energy_eV_per_atom": -0.148, "structure_is_from": "the Materials Project"}], "energy_above_that_mixture_meV_per_atom": -54}, "measured": ["Measured at an unlisted temperature: a = 10.063 Å, b = 7.029 Å and c = 5.540 Å (Hackert and Jacobson, Journal of Solid State Chemistry, 1971; COD 1509782). The relaxed volume is 2.1% smaller. In the measured cell, the relaxed fractional coordinates put every atom within 0.07 Å of its measured place.", "The measured enthalpy of formation is −1.083 eV per atom, at room temperature, taken here to be of the form with space group Pnma (quoted by Friedrich et al., arXiv:1811.08952, 2018).", "The measured optical gap is 1.8 eV, at room temperature, by optical absorption, on a single crystal, taken here to be of the form with space group Pnma (Santamaría-Pérez et al., Journal of Physical Chemistry C, 2013).", "The measured bulk modulus is 52 ± 2 GPa, at room temperature, by x-ray diffraction under pressure, on a powder (Santamaría-Pérez et al., Journal of Physical Chemistry C, 2013).", "The measured heat capacity is 20.33 J/(K·mol of atoms), at 298 K (quoted by the CRC Handbook of Chemistry and Physics, 2000).", "The measured standard entropy is 31.09 J/(K·mol of atoms), at 298 K (quoted by the CRC Handbook of Chemistry and Physics, 2000).", "The measured quadrupole coupling of its Cr atoms is 4.1 MHz, for ⁵³Cr, at 295 K, by nuclear magnetic resonance (quoted by Bastow et al., Physical Review Materials, 2023).", "The measured asymmetry of the field gradient of its Cr atoms is 0.28, at 295 K, by nuclear magnetic resonance (quoted by Bastow et al., Physical Review Materials, 2023).", "A measured enthalpy of formation is usually for about 298 K, and from the elements in their standard states. It includes zero-point motion and the heat that the compound and its elements take up from 0 K, which a calculated formation energy leaves out.", "Measured: band gap 1.75 eV.", "Measured: band gap 1.76 eV (orthorhombic, powder, UV-vis diffuse reflectance).", "Measured: band gap 1.82 eV (orthorhombic, powder, UV-vis diffuse reflectance).", "Measured: density 5.625 g/cm³ (orthorhombic).", "Measured: density 5.6 g/cm³.", "Measured: density 5.52 g/cm³.", "Measured: formation enthalpy -731.74 kJ/mol (298 K).", "Measured: formation enthalpy -712.1 kJ/mol (298 K).", "Measured: volume 13.99 Å³/atom (diffraction)."], "structure": {"cell": {"a": 10.028, "b": 6.942, "c": 5.51}, "sites": [["Ag", "4a", 0, 0, 0], ["Ag", "4c", 0.1355, 0.25, 0.5086], ["Cr", "4c", 0.3176, 0.25, 0.0223], ["O", "4c", 0.1534, 0.25, 0.0782], ["O", "4c", 0.3496, 0.25, 0.729], ["O", "8d", 0.1152, 0.5566, 0.6482]], "relaxed_in": "r²SCAN", "before_relaxation": {"source": "a measured one from the Crystallography Open Database", "space_group": "Pnma", "cell": {"a": 10.063, "b": 7.029, "c": 5.54}, "sites": [["Ag", "4a", 0, 0, 0], ["Ag", "4c", 0.134, 0.25, 0.4967], ["Cr", "4c", 0.3161, 0.25, 0.0161], ["O", "4c", 0.1506, 0.25, 0.0677], ["O", "4c", 0.3502, 0.25, 0.7211], ["O", "8d", 0.1155, 0.5647, 0.6417]]}}, "notes_on_the_results": {"notes": ["DFT reaches this structure both by itself and after a learned potential has taken the relaxation's first steps. No distortion of lower symmetry was looked for, except any that an order of spins or orbitals brings, so the crystal may be unstable against one.", "Through its 6 O, Ag1 shares edges with 4 Ag, and corners with 4 Ag (Ag–O–Ag 100 to 105°) and 6 Cr. Through its 6 O, Ag2 shares edges with 4 Ag and 1 Cr, and corners with 4 Ag (Ag–O–Ag 100 to 105°) and 4 Cr. Through its 4 O, Cr shares an edge with 1 Ag, and corners with 10 Ag.", "Another structure of this formula, one built by analogy with a form of Ag₂MoO₄, in space group Fd-3m, lies 2 meV per atom below the crystal, which counts as a tie, and its volume is about 5% smaller.", "No moments survive from a start with parallel spins.", "The band gap is indirect, from Γ to the zone-boundary point k = (0, 0.5, 0.5). The least direct gap lies at a point near k = (0, 0, 0.29). Here k is in the reciprocal axes of the conventional cell."]}, "run_times": {"relaxation_and_ground_state": ["The learned potential PET-OMat, first guess at the structure, which DFT may not use (28 atoms): 11 s on 4 vCPUs (AMD EPYC).", "r²SCAN single point, 2 runs (28 atoms, 24 k-points, spin-polarised): 28 to 32 s each on 4 vCPUs (AMD EPYC).", "r²SCAN single point (28 atoms, 108 k-points): 10 s on 16 vCPUs (AMD EPYC).", "r²SCAN relaxation, 2 runs (28 atoms): 8 s (18 k-points, 5 steps) and 14 s (24 k-points, 7 steps) on 16 vCPUs (AMD EPYC).", "r²SCAN single point with band energies, 2 runs (28 atoms, 24 k-points): 8 s (bands at 23 k-points) and 12 s (bands at 64 k-points) on 16 vCPUs (AMD EPYC).", "r²SCAN single point with band energies (28 atoms, 24 k-points, bands at 10 k-points): 19 s on 4 vCPUs (AMD EPYC).", "Together these used 20 vCPU-minutes."]}}